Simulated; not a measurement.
{"formula": "Fr2LiAs", "space_group": "Cmcm", "property": "refractive index and optical absorption", "method": {"name": "r²SCAN+rVV10 by independent particles, moved to HSE06's gap, without excitons, local fields, phonons or spin–orbit coupling", "program": "dft", "known_error": "In our tests on 54 crystals with direct gaps over 1.2 eV, it missed the refractive index measured below the gap by 3% on average, while Abbe numbers were about a quarter too high, and absorption near the edge was often only half the measured."}, "notes": ["The remaining notes are on the crystal's structure and ground state.", "Nearly all the compounds of Fr from which the hull is built are copies of like elements' compounds, so a missing competing phase is likelier than usual."], "caution": "Some of these results are doubtful; see the notes after them.", "values": {"refractive_index_at_long_wavelengths": 2.63, "electronic_permittivity": 6.9, "refractive_index_at_589_nm": 3.48, "refractive_index_at_589_nm_by_polarisation": {"along a": 3.3, "along b": 3.52, "along c": 3.63}, "birefringence_at_long_wavelengths": 0.031, "birefringence_at_589_nm": 0.33, "abbe_number": null, "onset_of_direct_absorption_at_1_per_μm_eV": 1.37, "onset_above_band_gap_eV": 0.44, "onset_of_direct_absorption_at_10_per_μm_eV": 2.13, "direct_absorption_at_589_nm_per_μm": 7.9, "efficiency_of_an_ideal_solar_cell_0.5_μm_thick_by_direct_absorption_percent": 19.8}, "structure": {"cell": {"a": 11.496, "b": 8.042, "c": 6.626}, "sites": [["Fr", "8g", 0.1678, 0.354, 0.25], ["Li", "4a", 0, 0, 0], ["As", "4c", 0, 0.772, 0.25]], "relaxed_in": "r²SCAN+rVV10", "starting_structure": "a guess, made by putting other elements into another crystal's structure, with its cell estimated from like compounds, by learned potentials and a fit to DFT's volumes"}, "ground_state": {"method": "r²SCAN+rVV10", "program": "dft", "energy_above_hull_meV_per_atom": 0, "magnetic_order": "none"}, "notes_on_the_results": {"notes": ["Every transition is moved up by 0.16 eV, which makes the least direct gap 0.93 eV, as in HSE06. That is also its band gap.", "The transition across r²SCAN+rVV10's least direct gap, at Γ, is forbidden or nearly so: its Kane energy 2|p|²/m is under 0.01 eV. The first transition at that point whose mean Kane energy is 1 eV or more lies 0.36 eV higher.", "Direct absorption that is under 1 per μm, but can still matter in a thick piece, begins at the least direct gap of 0.93 eV.", "Some polarisation reaches 1 per μm at 1.32 eV, and at 1.41 eV all of them do, a spread of 0.09 eV. By axis, it is first reached at 1.32 eV along a, 1.41 eV along b and 1.40 eV along c.", "Up to 8 eV, the mean ε₂, smoothed by 0.1 eV, has a peak of 12 at 3.2 eV.", "Light of 589 nm lies above the direct gap, so the index there is the real part of a complex one, which we haven't tested and which can change fast with the wavelength. The mean index rises by 0.1825 from 656 to 486 nm, for an Abbe number of 13.7, which doesn't count, since the crystal absorbs at or near those wavelengths.", "Sunlight (AM1.5G) offers 51.6 mA/cm² above the band gap of 0.93 eV, of which a film 500 nm thick on a mirror, with no reflection at its front, absorbs 33.7. With only the radiative loss of a perfect absorber with that gap, a film's efficiency would be 19.8%.", "The onsets share the error of HSE06's gap. In our tests on 27 semiconductors to which it gave under 1 eV, HSE06 missed the measured gap by 0.2 eV on average.", "The remaining notes are on the crystal's structure and ground state.", "At its size, the gap in r²SCAN+rVV10 is typically 20 to 40% too narrow, by our tests, and can be under half the real one."]}, "run_times": {"this_property": ["HSE06 single point with band energies (8 atoms, 60 k-points, bands at 5 k-points): 26 s on 32 vCPUs (Intel Xeon).", "r²SCAN+rVV10 single point with independent-particle optics, 2 runs (8 atoms, 120 k-points): 63 s (1 k-point for the optics, 15 empty bands) and 16 min (52 empty bands, k·p interpolation between the k-points) on 4 vCPUs (Intel Xeon).", "Together these used 83 vCPU-minutes."]}}